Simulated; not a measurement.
{"formula": "Ca3Cd(CO3)4", "space_group": "R32", "property": "band gap", "method": {"name": "HSE06, without phonons or spin–orbit coupling, but for the values that name the coupling", "program": "dft", "known_error": "In our tests on crystals other than halides to which it gave 4 to 6 eV, HSE06 missed 14 measured band gaps by 0.4 eV on average, nearly always too narrow, and 28 edges of absorption by as much, either way."}, "notes": ["Coordinates of k are in the reciprocal axes of the conventional cell."], "values": {"band_gap_eV": 5.27, "gap_type": "direct", "valence_top_at": "Γ", "conduction_bottom_at": "Γ", "least_direct_gap_eV": 5.27, "band_gap_with_spin_orbit_eV": 5.27}, "structure": {"cell": {"a": 10.027, "c": 8.553}, "sites": [["Ca", "9d", 0.5214, 0, 0], ["Cd", "3a", 0, 0, 0], ["C", "3b", 0, 0, 0.5], ["C", "9e", 0.4783, 0, 0.5], ["O", "9e", 0.6051, 0, 0.5], ["O", "9e", 0.8723, 0, 0.5], ["O", "18f", 0.016, 0.2044, 0.8367]], "relaxed_in": "r²SCAN", "starting_structure": "a calculated one from the Alexandria database"}, "ground_state": {"method": "r²SCAN", "program": "dft", "energy_above_hull_meV_per_atom": 35, "band_gap_eV": 3.97, "magnetic_order": "none"}, "notes_on_the_results": {"notes": ["The valence bands are as high at the zone-boundary point k = (0.5, 0.5, 0), to within 0.01 eV.", "Spin–orbit coupling doesn't change the gap in r²SCAN on this structure, and so is taken not to change HSE06's."]}, "run_times": {"this_property": ["HSE06 single point with band energies (20 atoms, 3×3×3 k-mesh, bands at 3 k-points): 31 s on 16 vCPUs (Intel Xeon).", "r²SCAN+SOC single point with band energies (20 atoms, 54 k-points, with a search for the band edges over many further k-points): 46 s on 16 vCPUs (Intel Xeon).", "Together these used 21 vCPU-minutes.", "Of these, the runs added for a study of the band edges with spin–orbit coupling (methods run: r²SCAN+SOC) used 12 vCPU-minutes.", "A calculation may also rest on runs that weren't added for it."]}}